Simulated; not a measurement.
{"material": "Fm-3m TaC(100) on I4₁/amd Sn(110)", "family": "joints between two conductors", "design": {"substrate": "Sn", "film": "TaC", "fit": 1}, "method": "One abrupt interface between two stoichiometric slabs in vacuum, at 0 K, with the film strained to the substrate. Indices are on the axes of each space group's standard setting. Each crystal was relaxed beforehand in r²SCAN+rVV10 in VASP. The learned potential PET-MAD ranked its faces and endings, and with D3 chose the arrangement, and but for magnetic metals and some other magnets set the film's thinning and inner displacements and each slab's far face, which DFT holds as they are. r²SCAN+rVV10 in our DFT code (PAW, 480 eV, dipole correction) relaxed up to 6 Å on each side of the interface, and the same atoms of each slab alone, for up to three pairs of endings. The values are those of the pair with the highest work of separation less the cost of its two cuts, which is the potential's less what the bare slabs gain in DFT.", "check_against_measurements": {"summary": "The works were compared with published values for 30 pairs. The 6 pairs of solid elements, whose values rest on estimated surface energies, were 0.27 J/m² off (root mean square), but the 24 of a metal on a carbide, nitride or boride, mostly measured as liquid drops and then raised by 28% (the median by which the solid metals' calculated surface energies exceed their liquids' measured surface tensions), were 1.3 J/m² too high on average, and their differences hardly beat predicting none (1.15 against 1.26 J/m²). The work functions of 41 faces, nearly all of elements, were 0.31 eV off, and 0.11 eV too low on average. Works between other compounds, and the distance, are unchecked. About a fifth of the library was added after this comparison: most of its magnets, ordered alloys and semimetals, every crystal of over 24 atoms, and those with Pr, Nd or a noble gas.", "properties": {"work of separation": {"bar": "missed, with an error in a change of 1.18 J/m², against a bar of 0.45 and 1.44 for predicting no change", "least_change_taken_as_resolved": "1.45 J/m²"}, "contact potential": {"bar": "missed, with an error in a change of 0.41 eV, against a bar of 0.30 and 0.82 for predicting no change", "least_change_taken_as_resolved": "0.45 eV"}}}, "warnings": ["Nothing tests how far the two crystals would react in time, or whether this interface could be grown. Other faces, endings or oxygen contents can give very different values."], "caution": "Some of these results are doubtful; see the notes after them.", "substrate": {"formula": "Sn", "space_group": "I4_1/amd", "lattice_lengths_A": [5.836, 5.836, 3.185], "face": "(110)", "cells_in_the_ending": 1, "outer_planes_before_relaxing": "Sn, Sn at 2.1 Å", "bare_work_function_eV": 4.51}, "film": {"formula": "TaC", "space_group": "Fm-3m", "lattice_lengths_A": [4.455, 4.455, 4.455], "face": "(100)", "cells_in_the_ending": 1, "outer_planes_before_relaxing": "TaC, TaC at 2.2 Å", "on_the_relaxed_bare_face": "each element's outermost atom lies at a depth of 0.0 Å for C and 0.2 Å for Ta", "note": "The lattice lengths are the unstrained crystal's, and the bare levels the strained film's.", "bare_work_function_eV": 3.72}, "fit": "5 cells of TaC(100) on 4 of Sn(110), with [011] along [001], in 52.6 Å² and 84 atoms; the film is strained by +4.8% and +1.1% in the plane and −0.7% along its normal", "values": {"work_of_separation_J_per_m2": 1.21, "shortest_distance_across_A": 2.31, "contact_potential_eV": -0.8}, "standard_errors": {}, "definitions": {"work_of_separation_J_per_m2": "The energy to part the interface into two relaxed slabs, with the film still strained.", "shortest_distance_across_A": "The shortest distance between an atom of the substrate and one of the film.", "contact_potential_eV": "The film's work function less the substrate's, on the bare faces that join."}, "search": ["the learned potential PET-MAD, with D3's dispersion, relaxed 32 placings, and has a work of separation of 1.12 J/m² for this one", "Sn ends, before relaxing and in one cell of its face, in Sn, Sn at 2.1 Å", "TaC ends, before relaxing and in one cell of its face, in TaC, TaC at 2.2 Å"], "other_endings": [], "bonding": "shortest distance across 2.31 Å (C–Sn, the film's atom first); contacts within 1.17 times their covalent radii and 0.7 Å of both atoms' shortest: C–Sn 3.8 per nm² at 2.31–2.39 Å, Ta–Sn 5.7 per nm² at 2.93–3.09 Å", "structure": {"cell_A": [[3.185, 0.0, 0.0], [0.0, 16.508, 0.0], [0.0, 0.0, 38.4]], "symbols": "Sn Sn Sn Sn Sn Sn Sn Sn Sn Sn Sn Sn Sn Sn Sn Sn Sn Sn Sn Sn Sn Sn Sn Sn Ta C Ta C Ta C Ta C Ta C Ta C Ta C Ta C Ta C Ta C Ta C Ta C Ta C Ta C Ta C Ta C Ta C Ta C Ta C Ta C Ta C Ta C Ta C Ta C Ta C Ta C Ta C Ta C Ta C Ta C", "substrate_atoms": 24, "positions_from_the_learned_potential_A": [[1.6, 8.26, 7.29], [0.81, 10.32, 9.27], [0.01, 8.26, 11.41], [2.06, 10.24, 13.48], [1.69, 8.01, 15.45], [0.45, 9.92, 17.64], [0.0, 12.39, 7.29], [2.4, 14.45, 9.27], [1.6, 12.39, 11.41], [0.47, 14.33, 13.47], [0.29, 12.17, 15.64], [0.39, 14.34, 17.7], [1.6, 0.01, 7.29], [0.81, 2.07, 9.27], [0.01, 0.0, 11.41], [1.97, 1.92, 13.44], [1.5, 16.36, 15.57], [0.57, 1.91, 17.51], [0.0, 4.13, 7.29], [2.4, 6.2, 9.27], [1.6, 4.13, 11.41], [0.46, 6.11, 13.4], [0.14, 3.98, 15.44], [1.83, 5.82, 17.28], [0.51, 0.63, 30.91], [2.1, 15.48, 31.11], [2.1, 2.27, 28.8], [0.51, 0.62, 28.87], [0.51, 0.63, 26.64], [2.1, 2.28, 26.64], [2.1, 2.28, 24.43], [0.51, 0.63, 24.45], [0.51, 0.65, 22.27], [2.1, 2.28, 22.21], [2.12, 2.32, 20.1], [0.51, 0.63, 19.97], [0.51, 13.83, 30.91], [2.1, 12.18, 31.11], [2.1, 15.48, 28.8], [0.51, 13.83, 28.87], [0.51, 13.83, 26.64], [2.1, 15.48, 26.64], [2.1, 15.48, 24.42], [0.51, 13.83, 24.43], [0.5, 13.86, 22.25], [2.1, 15.49, 22.2], [2.09, 15.56, 20.13], [0.51, 13.8, 19.98], [0.51, 10.53, 30.91], [2.1, 8.88, 31.11], [2.1, 12.18, 28.8], [0.51, 10.53, 28.87], [0.51, 10.53, 26.64], [2.1, 12.18, 26.64], [2.1, 12.18, 24.43], [0.51, 10.53, 24.43], [0.51, 10.49, 22.25], [2.1, 12.18, 22.21], [2.1, 12.16, 20.16], [0.51, 10.55, 19.96], [0.51, 7.23, 30.91], [2.1, 5.58, 31.11], [2.1, 8.88, 28.8], [0.51, 7.23, 28.87], [0.51, 7.23, 26.64], [2.1, 8.88, 26.64], [2.1, 8.88, 24.43], [0.51, 7.23, 24.46], [0.51, 7.21, 22.28], [2.1, 8.88, 22.21], [2.1, 8.8, 20.13], [0.51, 7.22, 20.0], [0.51, 3.93, 30.91], [2.1, 2.28, 31.11], [2.1, 5.58, 28.8], [0.51, 3.93, 28.87], [0.51, 3.93, 26.64], [2.1, 5.58, 26.64], [2.1, 5.57, 24.44], [0.51, 3.93, 24.45], [0.51, 3.92, 22.27], [2.1, 5.58, 22.24], [2.11, 5.57, 20.13], [0.51, 3.95, 20.0]], "relaxed_positions_A": [[1.6, 8.26, 7.29], [0.81, 10.32, 9.27], [0.01, 8.26, 11.41], [2.18, 10.27, 13.48], [1.63, 8.04, 15.42], [0.51, 9.97, 17.71], [0.0, 12.39, 7.29], [2.4, 14.45, 9.27], [1.6, 12.39, 11.41], [0.51, 14.32, 13.46], [0.37, 12.15, 15.55], [0.53, 14.29, 17.77], [1.6, 0.01, 7.29], [0.81, 2.07, 9.27], [0.01, 0.0, 11.41], [2.02, 1.94, 13.45], [1.07, 16.43, 15.51], [0.54, 1.99, 17.57], [0.0, 4.13, 7.29], [2.4, 6.2, 9.27], [1.6, 4.13, 11.41], [0.48, 6.16, 13.41], [0.24, 3.99, 15.42], [1.93, 5.84, 17.27], [0.55, 0.65, 30.97], [2.14, 15.5, 31.17], [2.14, 2.29, 28.86], [0.55, 0.64, 28.93], [0.55, 0.64, 26.7], [2.14, 2.3, 26.7], [2.14, 2.28, 24.49], [0.55, 0.64, 24.51], [0.54, 0.69, 22.31], [2.14, 2.32, 22.29], [2.15, 2.34, 20.18], [0.55, 0.63, 20.04], [0.55, 13.85, 30.97], [2.14, 12.2, 31.17], [2.14, 15.5, 28.86], [0.55, 13.85, 28.93], [0.55, 13.85, 26.7], [2.14, 15.5, 26.7], [2.14, 15.5, 24.47], [0.54, 13.85, 24.5], [0.56, 13.85, 22.28], [2.14, 15.52, 22.28], [2.14, 15.6, 20.2], [0.55, 13.82, 20.04], [0.55, 10.55, 30.97], [2.14, 8.9, 31.17], [2.14, 12.2, 28.86], [0.55, 10.55, 28.93], [0.55, 10.55, 26.7], [2.14, 12.2, 26.7], [2.14, 12.2, 24.46], [0.55, 10.55, 24.5], [0.55, 10.54, 22.29], [2.14, 12.19, 22.27], [2.13, 12.17, 20.22], [0.55, 10.58, 20.02], [0.55, 7.25, 30.97], [2.14, 5.6, 31.17], [2.14, 8.9, 28.86], [0.55, 7.25, 28.93], [0.55, 7.25, 26.7], [2.14, 8.9, 26.7], [2.14, 8.9, 24.48], [0.54, 7.25, 24.52], [0.54, 7.21, 22.33], [2.14, 8.88, 22.28], [2.15, 8.8, 20.2], [0.55, 7.24, 20.07], [0.55, 3.95, 30.97], [2.14, 2.29, 31.17], [2.14, 5.6, 28.86], [0.55, 3.95, 28.93], [0.55, 3.95, 26.7], [2.14, 5.6, 26.7], [2.12, 5.6, 24.5], [0.54, 3.94, 24.52], [0.55, 3.95, 22.32], [2.14, 5.59, 22.3], [2.12, 5.58, 20.18], [0.54, 3.96, 20.08]], "largest_force_eV_per_A": 0.035}, "notes_on_the_results": {"warnings": ["The joined cell has rearranged, moving an atom of Sn in Sn by 1.3 Å, and another search could end elsewhere.", "In the joined cell, through much of the slab of Sn, some distances between neighbours have changed by about 0.3 Å beyond any strain, so it may no longer have the structure that is named."]}, "run_times": ["structure search with the learned potential PET-MAD and D3 (84 atoms): 85 s on 16 vCPUs (Intel Xeon).", "r²SCAN+rVV10 relaxation of a slab in our DFT code, 3 runs (24 to 84 atoms): 31 to 330 s each on 16 vCPUs (AMD EPYC).", "r²SCAN+rVV10 single point of a slab in our DFT code, 3 runs (24 to 84 atoms): 17 to 106 s each on 16 vCPUs (AMD EPYC)."]}